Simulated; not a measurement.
{"formula": "TiCrSb", "space_group": "Pnma", "property": "magnetocrystalline anisotropy and orbital moments", "method": {"name": "r²SCAN with spin–orbit coupling, in the projected form, by second variation, summed by tetrahedra, without the spins' canting", "program": "dft", "known_error": "On 20 ferromagnetic metals in our tests, given their measured structures and orders, it had the measured easy direction for 16 and the anisotropy constant within a factor of two for 10, but another order can reverse its sign. r²SCAN has no unique form for spins that can tilt. On 60 random magnets with small cells, in the DFT code but with smearing, older PAW data and coarser k-meshes, the spin–orbit part in its multicollinear form, which we trust less, differed from the projected form's by a median of 21%, and had the other sign for 6."}, "notes": ["These values belong to the calculated collinear order, which may well not be the real one, and another order would have others.", "In the calculated order, spins are opposed in all of the Cr–Cr pairs at 2.85 Å and in none at 4.01 Å. The real crystal's pattern can be another.", "The anisotropy is for 0 K, and includes the dipolar energy. We haven't tested the orbital moments against measurements.", "The remaining notes are on the crystal's structure and ground state.", "r²SCAN puts the magnetic metals Cr, Fe and Co too low in energy beside many of their compounds, so one that has been made can seem unstable, most of all where that element is among its competing phases.", "r²SCAN can give a metal moments that are too large, or that the real one lacks, and can choose the wrong order.", "r²SCAN's large moments on Cr made several metals' volumes over 5% too large in our tests."], "values": {"anisotropy_constant_MJ_per_m3": 0.26, "anisotropy_energy_meV_per_magnetic_atom": 0.089, "easy_axis": "b", "hard_axis": "a", "direction_is_clear_of_the_k_point_error": true, "orbital_moments_μB": {"spins along b": {"Ti": -0.01, "Cr": -0.006}, "spins along c": {"Ti": -0.016, "Cr": -0.006}}}, "structure": {"cell": {"a": 6.694, "b": 4.008, "c": 8.18}, "sites": [["Ti", "4c", 0.0457, 0.25, 0.1861], ["Cr", "4c", 0.133, 0.25, 0.5591], ["Sb", "4c", 0.2404, 0.25, 0.8717]], "relaxed_in": "r²SCAN", "starting_structure": "a guess, made by putting other elements into a known structure and scaling its cell"}, "ground_state": {"method": "r²SCAN", "program": "dft", "energy_above_hull_meV_per_atom": 115, "magnetic_order": "antiferromagnetic"}, "notes_on_the_results": {"notes": ["Spin–orbit coupling is added to the collinear state by second variation. In r²SCAN the spin moments within atomic spheres are Ti ±0.70, Cr ±3.19 μB. The magnetic atoms are taken to be those of Cr.", "The easiest direction is b. Spins along c cost 0.089 meV per magnetic atom more, and along a, the hardest, 0.124. The barrier between the first two is K = 0.261 MJ/m³, to within about 0.011 from the k-points and how they are summed.", "In meV per magnetic atom, the energy along c less that along b is made of +0.125 from spin–orbit coupling in second variation with smearing, −0.008 from removing the smearing and −0.028 from the dipolar fields between the atoms (without a sample's shape). Half the change in each element's spin–orbit energy is Ti −0.009, Cr +0.044, Sb +0.087. That splits what two elements cause together equally between them, and would add up to the first part if second order were exact.", "Orbital moments are means over a site's atoms, projected on orthogonalised (Löwdin) atomic orbitals, in second variation, and positive where parallel to the atom's spin.", "The dipolar part is summed over the spin density of the run without spin–orbit coupling. It leaves out each atom's field on itself, taking an atom to be all the points that lie nearest to it. With touching spheres as the atoms, it would be −0.029 meV per magnetic atom, in place of −0.028.", "In its projected form, r²SCAN sees the spin density only along the direction that is being tested, so a tilt of the spins away from that direction has no exchange field. Symmetry lets the spins cant when they lie along some of these directions. The projected form leaves out the energy of that canting, which can exceed the whole anisotropy, and reverse its sign.", "The finest k-mesh has 2,000 points. The directions' energies are summed on it by tetrahedra, which have no smearing but converge more slowly with the k-mesh. The density, the spin and orbital moments and the elements' shares have a Gaussian smearing of 0.1 eV. The PAW data and the cutoff, of 528 eV, are the defaults of the DFT code."]}, "run_times": {"this_property": ["r²SCAN single point (12 atoms, 250 k-points, spin-polarised): 91 s on 8 vCPUs (Intel Xeon).", "NumPy and SciPy, dipolar sum over the spin density: 11 s on 8 vCPUs (Intel Xeon).", "r²SCAN single point with force-theorem magnetic anisotropy, continued from the converged state (12 atoms, 250 k-points, 2,000-point k-mesh for the non-self-consistent bands, spin-polarised): 17 min on 8 vCPUs (Intel Xeon).", "Together these used 2.5 vCPU-hours."]}}